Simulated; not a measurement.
{"material": "CoSi₂ on O-terminated diamond(110)", "family": "contacts to diamond", "design": {"semiconductor": "diamond", "face": "(110)", "contact": "CoSi2", "termination": "O"}, "name": "CoSi₂ on O-terminated diamond(110)", "semiconductor": "diamond", "semiconductor_face": "(110)", "contact": "CoSi2", "contact_structure": "fluorite type", "contact_space_group": "Fm-3m", "spin": "none, so any magnetic order is left out", "terminating_element": "O", "segregated_element": null, "method": "Periodic cells of alternating semiconductor and contact, each with two interfaces and its own orientation of the contact, which takes the strain. The learned potential PET-MAD chose each cell's endings and arrangement. Our DFT code then relaxed all but the semiconductor's middle in r²SCAN (PAW, 480 eV). A barrier joins r²SCAN's Fermi level to the bulk's HSE06 band edges through the electrostatic potential in that middle, with spin–orbit coupling in the valence edge. It and the interface energy are means of the cell's two interfaces. The interface energy is against the bulk semiconductor and the strained contact, whose strain energy is the learned potential's, at the chemical potentials given, which are in the middle of any range that is left free, and against the pure element for any added atoms. That with no reservoir has each cell at the potentials that favour it least, of those that the two crystals allow. A relaxation has settled once its forces are under 0.12 eV/Å and the next step promises under 0.03 eV, or once they are under 0.35 eV/Å and two steps have gained under 0.03 eV.", "check_against_measurements": {"summary": "This method failed its comparison with measurements on such contacts. Against published hole barriers of 38 contacts on bare or terminated diamond, it was 0.62 eV off (root mean square), and 0.31 eV too high on average. The difference between two contacts or terminations was 0.66 eV off, which ties with the 0.67 eV of predicting none. Compounds and interface energies are unchecked. That comparison came before terminated faces were made to keep their order, and a rerun of most of those cases was no better. The calculated gap is 5.30 eV, against a measured 5.47 (as quoted by Baumann and Nemanich, Journal of Applied Physics 83, 2072, 1998). So these values are this method's, and aren't known to be a real contact's.", "properties": {}}, "notes": ["with one cell, the barrier is that of the arrangement found, and another search could give a different one", "the interface energy includes the added atoms' binding, against their own gas or crystal, so it can be negative", "every interface is clean and at 0 K; the search lets the outer 3 to 4 Å of each crystal mix, which for a reactive metal can take up most or all of the contact, as that may be only 11 Å thick", "the search is short and can miss the lowest arrangement, and the barriers have no image lowering or band bending", "the k-mesh is shifted to leave out the zone's centre, so states at a band's very edge aren't sampled; a negative barrier means that the Fermi level lies in the band, and its size is rough", "VASP supplied the band edges' small steps from the k-mesh to the true extrema, and the spin–orbit shift", "each face has one terminating atom for each of its outer atoms, and the search favoured arrangements that keep that layer on it under the contact"], "electron_barrier_eV": 2.07, "hole_barrier_eV": 3.23, "hse06_band_gap_eV": 5.3, "interface_energy_J_per_m2": -1.38, "interface_energy_with_no_reservoir_J_per_m2": -1.01, "values_are": "means over the cells", "cells_without_a_result": 0, "barrier_standard_error_eV": 0.52, "barrier_standard_error_is": "from the 0.52 eV by which such a contact's cells usually scatter", "chemical_potentials_against_the_elements_eV": {"C": 0.0, "Co": -0.62, "Si": -0.31}, "cells": [{"contact_face": "(100)", "contact_strains_percent": [0.5, -5.3], "area_angstrom2": 53.8, "formula": "C180Co16O24Si40", "electron_barrier_eV": 2.07, "hole_barrier_eV": 3.23, "interface_energy_J_per_m2": -1.38, "k_mesh": [4, 4, 1], "largest_force_eV_per_angstrom": 0.316, "relaxation_settled": true, "thickest_mixed_layer_angstrom": 0.0, "contact_atoms": 56, "contact_atoms_over_3.6_angstrom_from_the_semiconductors": 40, "structure_from_the_learned_potential": {"lattice_angstrom": [[0.0, 7.121, 0.0], [-7.553, 0.0, 0.0], [-1.892, 1.776, 33.75]], "species": ["Si", "Si", "Si", "Si", "Si", "Si", "Si", "Si", "Co", "Co", "Co", "Co", "Si", "Si", "Si", "Si", "Si", "Si", "Si", "Si", "O", "O", "O", "O", "O", "O", "O", "O", "O", "O", "O", "O", "C", "C", "C", "C", "C", "C", "C", "C", "C", "C", "C", "C", "C", "C", "C", "C", "C", "C", "C", "C", "C", "C", "C", "C", "C", "C", "C", "C", "C", "C", "C", "C", "C", "C", "C", "C", "C", "C", "C", "C", "C", "C", "C", "C", "C", "C", "C", "C", "C", "C", "C", "C", "C", "C", "C", "C", "C", "C", "C", "C", "C", "C", "C", "C", "C", "C", "C", "C", "C", "C", "C", "C", "C", "C", "C", "C", "C", "C", "C", "C", "C", "C", "C", "C", "C", "C", "C", "C", "C", "C", "C", "C", "C", "C", "C", "C", "C", "C", "C", "C", "C", "C", "C", "C", "C", "C", "C", "C", "C", "C", "C", "C", "C", "C", "C", "C", "C", "C", "C", "C", "C", "C", "C", "C", "C", "C", "C", "C", "C", "C", "C", "C", "C", "C", "C", "C", "C", "C", "C", "C", "C", "C", "C", "C", "C", "C", "C", "C", "C", "C", "C", "C", "C", "C", "C", "C", "C", "C", "C", "C", "C", "C", "C", "C", "C", "C", "C", "C", "C", "C", "C", "C", "C", "C", "C", "C", "C", "C", "C", "C", "O", "O", "O", "O", "O", "O", "O", "O", "O", "O", "O", "O", "Si", "Si", "Si", "Si", "Si", "Si", "Si", "Si", "Co", "Co", "Co", "Co", "Si", "Si", "Si", "Si", "Si", "Si", "Si", "Si", "Co", "Co", "Co", "Co", "Si", "Si", "Si", "Si", "Si", "Si", "Si", "Si", "Co", "Co", "Co", "Co"], "cartesian_positions_angstrom": [[-1.25, 3.953, -13.564], [-1.25, 0.39, -13.564], [-5.026, 4.05, -13.564], [-5.026, 0.49, -13.563], [-3.139, 5.781, -13.47], [-3.14, 2.22, -13.47], [-6.916, 5.781, -13.472], [-6.916, 2.221, -13.471], [-1.254, 5.68, -12.05], [-5.03, 2.321, -12.05], [-1.255, 2.118, -12.052], [-5.029, 5.881, -12.052], [-6.919, 5.785, -10.847], [-6.921, 2.224, -10.844], [-3.144, 5.778, -10.842], [-3.144, 2.222, -10.842], [-1.255, 3.974, -10.566], [-5.035, 4.04, -10.566], [-5.034, 0.477, -10.568], [-1.254, 0.413, -10.566], [-0.027, 3.154, -9.532], [-6.264, 4.861, -9.532], [-6.267, 1.291, -9.532], [-0.032, 6.708, -9.535], [-2.493, 3.167, -9.538], [-2.476, 6.708, -9.536], [-3.805, 1.293, -9.53], [-3.807, 4.852, -9.53], [-5.046, 6.558, -9.244], [-5.031, 3.006, -9.236], [-1.257, 5.022, -9.244], [-1.251, 1.444, -9.233], [-6.305, 0.886, -8.147], [0.012, 3.565, -8.149], [-6.304, 4.45, -8.15], [-7.542, -0.004, -8.154], [-3.766, 0.888, -8.147], [-2.527, 3.566, -8.149], [-3.769, 4.452, -8.148], [-2.524, -0.001, -8.15], [-5.037, 0.058, -8.081], [-5.038, 3.625, -8.077], [-1.257, 4.391, -8.087], [-1.252, 0.821, -8.076], [-6.301, 1.807, -6.936], [-2.523, 2.64, -6.937], [-3.774, 5.37, -6.93], [-3.771, 1.806, -6.934], [-2.519, 6.198, -6.936], [-7.545, 2.64, -6.936], [-7.549, 6.2, -6.938], [-6.299, 5.369, -6.938], [-5.037, 6.245, -6.894], [-5.039, 2.68, -6.894], [-1.257, 1.77, -6.897], [-1.256, 5.325, -6.901], [-6.292, 0.886, -5.667], [-3.776, 0.884, -5.667], [-6.298, 4.45, -5.664], [-7.556, 3.562, -5.669], [-3.774, 4.449, -5.668], [-2.518, 3.559, -5.67], [-2.519, -0.002, -5.669], [-7.554, -0.001, -5.672], [-5.037, 3.566, -5.644], [-5.036, 0.001, -5.648], [-1.26, 0.884, -5.651], [-1.26, 4.45, -5.653], [-3.774, 1.779, -4.403], [-2.519, 2.668, -4.404], [-6.295, 1.783, -4.408], [0.001, 2.667, -4.408], [-3.773, 5.342, -4.408], [-6.297, 5.345, -4.407], [-5.035, 6.229, -4.399], [-1.258, 5.338, -4.397], [0.001, 6.228, -4.407], [-5.035, 2.67, -4.395], [-2.519, 6.227, -4.408], [-1.259, 1.777, -4.399], [0.0, 0.0, -3.147], [-1.259, 4.451, -3.147], [0.0, 3.561, -3.147], [-1.259, 0.89, -3.147], [-5.036, 0.0, -3.147], [-6.294, 4.451, -3.147], [-5.036, 3.561, -3.147], [-6.294, 0.89, -3.147], [-2.518, 0.0, -3.147], [-3.777, 4.451, -3.147], [-2.518, 3.561, -3.147], [-3.777, 0.89, -3.147], [-6.294, 1.78, -1.888], [0.0, 6.231, -1.888], [-6.294, 5.341, -1.888], [0.0, 2.67, -1.888], [-3.777, 1.78, -1.888], [-5.036, 6.231, -1.888], [-3.777, 5.341, -1.888], [-5.036, 2.67, -1.888], [-1.259, 1.78, -1.888], [-2.518, 6.231, -1.888], [-1.259, 5.341, -1.888], [-2.518, 2.67, -1.888], [-5.036, 3.561, -0.629], [-6.294, 0.89, -0.629], [-5.036, 0.0, -0.629], [-6.294, 4.451, -0.629], [-2.518, 3.561, -0.629], [-3.777, 0.89, -0.629], [-2.518, 0.0, -0.629], [-3.777, 4.451, -0.629], [0.0, 3.561, -0.629], [-1.259, 0.89, -0.629], [0.0, 0.0, -0.629], [-1.259, 4.451, -0.629], [-3.777, 5.341, 0.629], [-5.036, 2.67, 0.629], [-3.777, 1.78, 0.629], [-5.036, 6.231, 0.629], [-1.259, 5.341, 0.629], [-2.518, 2.67, 0.629], [-1.259, 1.78, 0.629], [-2.518, 6.231, 0.629], [-6.294, 5.341, 0.629], [-7.553, 2.67, 0.629], [-6.294, 1.78, 0.629], [-7.553, 6.231, 0.629], [-2.518, 0.0, 1.888], [-3.777, 4.451, 1.888], [-2.518, 3.561, 1.888], [-3.777, 0.89, 1.888], [0.0, 0.0, 1.888], [-1.259, 4.451, 1.888], [0.0, 3.561, 1.888], [-1.259, 0.89, 1.888], [-5.036, 0.0, 1.888], [-6.294, 4.451, 1.888], [-5.036, 3.561, 1.888], [-6.294, 0.89, 1.888], [-1.259, 1.78, 3.147], [-2.518, 6.231, 3.147], [-1.259, 5.341, 3.147], [-2.518, 2.67, 3.147], [-6.294, 1.78, 3.147], [-7.553, 6.231, 3.147], [-6.294, 5.341, 3.147], [-7.553, 2.67, 3.147], [-3.777, 1.78, 3.147], [-5.036, 6.231, 3.147], [-3.777, 5.341, 3.147], [-5.036, 2.67, 3.147], [-1.255, 0.889, 4.402], [-5.038, 0.004, 4.4], [-1.261, 4.451, 4.401], [-6.299, 0.888, 4.404], [-2.517, 0.005, 4.407], [-2.524, 3.566, 4.403], [-0.001, -0.001, 4.407], [-5.037, 3.559, 4.398], [-3.778, 0.89, 4.406], [-6.293, 4.453, 4.405], [0.003, 3.561, 4.407], [-3.782, 4.451, 4.4], [-1.26, 5.343, 5.654], [-5.037, 6.233, 5.655], [-1.26, 1.784, 5.659], [-5.039, 2.674, 5.653], [-6.294, 1.781, 5.666], [-2.524, 2.667, 5.66], [-2.521, 6.227, 5.665], [-3.782, 1.784, 5.665], [0.001, 2.665, 5.664], [-0.002, 6.227, 5.665], [-3.778, 5.342, 5.66], [-6.296, 5.344, 5.663], [-1.26, 4.452, 6.904], [-1.258, 0.882, 6.908], [-5.039, 0.004, 6.907], [-5.039, 3.567, 6.903], [-0.004, 3.557, 6.927], [0.004, 0.0, 6.928], [-2.516, 3.56, 6.926], [-3.775, 4.453, 6.923], [-6.293, 0.89, 6.932], [-2.52, 0.004, 6.925], [-3.78, 0.891, 6.926], [-6.301, 4.455, 6.925], [-1.262, 1.769, 8.15], [-5.039, 2.688, 8.151], [-5.037, 6.248, 8.157], [-1.26, 5.326, 8.158], [-0.002, 6.204, 8.196], [-2.527, 6.205, 8.191], [-2.522, 2.644, 8.187], [-3.776, 5.376, 8.185], [-6.303, 5.378, 8.192], [0.0, 2.645, 8.191], [-6.305, 1.812, 8.198], [-3.77, 1.81, 8.198], [-1.261, 0.815, 9.322], [-5.034, 0.065, 9.339], [-1.261, 4.388, 9.339], [-5.038, 3.63, 9.333], [-2.533, -0.0, 9.404], [-2.527, 3.565, 9.402], [-7.542, 0.004, 9.41], [-3.766, 4.452, 9.398], [-7.544, 3.566, 9.403], [-6.307, 4.454, 9.402], [-6.304, 0.888, 9.406], [-3.768, 0.891, 9.406], [-1.261, 1.437, 10.486], [-1.256, 5.011, 10.497], [-5.033, 6.557, 10.499], [-5.038, 3.008, 10.49], [-0.03, 6.72, 10.801], [-0.026, 3.165, 10.796], [-3.808, 4.86, 10.79], [-2.483, 6.722, 10.8], [-2.495, 3.178, 10.803], [-6.271, 4.854, 10.796], [-3.801, 1.29, 10.798], [-6.266, 1.287, 10.798], [-1.255, 0.418, 11.826], [-1.253, 3.977, 11.827], [-5.033, 0.475, 11.826], [-5.035, 4.041, 11.822], [-3.146, 5.785, 12.105], [-3.143, 2.227, 12.106], [-6.924, 2.226, 12.107], [-6.922, 5.788, 12.11], [-1.256, 2.118, 13.317], [-1.257, 5.68, 13.313], [-5.034, 2.323, 13.311], [-5.033, 5.883, 13.314], [-3.144, 2.222, 14.731], [-6.919, 2.218, 14.731], [-3.143, 5.783, 14.732], [-6.92, 5.778, 14.731], [-1.253, 3.95, 14.828], [-1.254, 0.388, 14.829], [-5.03, 4.051, 14.825], [-5.03, 0.491, 14.825], [-6.919, 3.997, 16.118], [-3.143, 4.002, 16.118], [-6.919, 0.437, 16.119], [-3.143, 0.441, 16.118], [-1.252, 3.999, 17.447], [-5.029, 3.997, 17.447], [-1.252, 0.439, 17.448], [-5.029, 0.436, 17.448], [-6.918, 5.777, 17.564], [-3.142, 5.781, 17.564], [-6.918, 2.217, 17.565], [-3.142, 2.22, 17.564], [-5.032, 2.216, 18.892], [-1.255, 2.218, 18.891], [-5.032, 5.777, 18.892], [-1.255, 5.779, 18.891]]}, "structure_relaxed_in_r2scan": {"lattice_angstrom": [[0.0, 7.121, 0.0], [-7.553, 0.0, 0.0], [-1.887, 1.78, 33.749]], "species": ["Si", "Si", "Si", "Si", "Si", "Si", "Si", "Si", "Co", "Co", "Co", "Co", "Si", "Si", "Si", "Si", "Si", "Si", "Si", "Si", "O", "O", "O", "O", "O", "O", "O", "O", "O", "O", "O", "O", "C", "C", "C", "C", "C", "C", "C", "C", "C", "C", "C", "C", "C", "C", "C", "C", "C", "C", "C", "C", "C", "C", "C", "C", "C", "C", "C", "C", "C", "C", "C", "C", "C", "C", "C", "C", "C", "C", "C", "C", "C", "C", "C", "C", "C", "C", "C", "C", "C", "C", "C", "C", "C", "C", "C", "C", "C", "C", "C", "C", "C", "C", "C", "C", "C", "C", "C", "C", "C", "C", "C", "C", "C", "C", "C", "C", "C", "C", "C", "C", "C", "C", "C", "C", "C", "C", "C", "C", "C", "C", "C", "C", "C", "C", "C", "C", "C", "C", "C", "C", "C", "C", "C", "C", "C", "C", "C", "C", "C", "C", "C", "C", "C", "C", "C", "C", "C", "C", "C", "C", "C", "C", "C", "C", "C", "C", "C", "C", "C", "C", "C", "C", "C", "C", "C", "C", "C", "C", "C", "C", "C", "C", "C", "C", "C", "C", "C", "C", "C", "C", "C", "C", "C", "C", "C", "C", "C", "C", "C", "C", "C", "C", "C", "C", "C", "C", "C", "C", "C", "C", "C", "C", "C", "C", "C", "C", "C", "C", "C", "C", "O", "O", "O", "O", "O", "O", "O", "O", "O", "O", "O", "O", "Si", "Si", "Si", "Si", "Si", "Si", "Si", "Si", "Co", "Co", "Co", "Co", "Si", "Si", "Si", "Si", "Si", "Si", "Si", "Si", "Co", "Co", "Co", "Co", "Si", "Si", "Si", "Si", "Si", "Si", "Si", "Si", "Co", "Co", "Co", "Co"], "cartesian_positions_angstrom": [[-1.26, 3.946, -13.553], [-1.259, 0.385, -13.553], [-5.036, 4.065, -13.553], [-5.036, 0.505, -13.553], [-3.147, 5.785, -13.475], [-3.147, 2.225, -13.475], [-6.924, 5.786, -13.475], [-6.924, 2.226, -13.475], [-1.258, 5.665, -12.005], [-5.035, 2.346, -12.006], [-1.257, 2.105, -12.006], [-5.034, 5.906, -12.006], [-6.923, 5.79, -10.848], [-6.923, 2.228, -10.846], [-3.147, 5.781, -10.848], [-3.146, 2.222, -10.849], [-1.259, 3.96, -10.578], [-5.038, 4.051, -10.579], [-5.035, 0.49, -10.579], [-1.258, 0.401, -10.579], [-0.04, 3.156, -9.516], [-6.26, 4.853, -9.522], [-6.255, 1.291, -9.52], [-0.039, 6.72, -9.519], [-2.481, 3.157, -9.522], [-2.478, 6.718, -9.524], [-3.814, 1.293, -9.521], [-3.815, 4.848, -9.521], [-5.038, 6.574, -9.233], [-5.033, 3.015, -9.231], [-1.261, 4.999, -9.233], [-1.256, 1.439, -9.232], [-6.308, 0.89, -8.147], [0.012, 3.561, -8.145], [-6.307, 4.452, -8.148], [-7.543, -0.001, -8.148], [-3.764, 0.89, -8.15], [-2.531, 3.56, -8.15], [-3.762, 4.453, -8.15], [-2.532, -0.003, -8.151], [-5.036, 0.063, -8.076], [-5.034, 3.627, -8.075], [-1.26, 4.388, -8.077], [-1.261, 0.827, -8.075], [-6.297, 1.808, -6.935], [-2.522, 2.642, -6.937], [-3.775, 5.368, -6.937], [-3.775, 1.806, -6.937], [-2.521, 6.203, -6.938], [-7.552, 2.641, -6.935], [-7.552, 6.202, -6.936], [-6.296, 5.37, -6.936], [-5.035, 6.246, -6.895], [-5.035, 2.684, -6.897], [-1.261, 1.766, -6.895], [-1.26, 5.326, -6.896], [-6.294, 0.889, -5.672], [-3.777, 0.89, -5.673], [-6.295, 4.451, -5.672], [-7.554, 3.561, -5.671], [-3.776, 4.452, -5.672], [-2.518, 3.56, -5.672], [-2.518, -0.001, -5.672], [-7.554, 0.0, -5.673], [-5.035, 3.564, -5.651], [-5.035, 0.004, -5.651], [-1.26, 0.887, -5.65], [-1.26, 4.448, -5.651], [-3.776, 1.78, -4.41], [-2.52, 2.67, -4.409], [-6.296, 1.78, -4.41], [0.001, 2.67, -4.408], [-3.776, 5.341, -4.408], [-6.295, 5.342, -4.409], [-5.035, 6.234, -4.402], [-1.26, 5.339, -4.401], [0.0, 6.231, -4.41], [-5.036, 2.672, -4.401], [-2.52, 6.23, -4.41], [-1.259, 1.779, -4.401], [0.0, 0.0, -3.147], [-1.259, 4.451, -3.147], [0.0, 3.561, -3.147], [-1.259, 0.89, -3.147], [-5.036, 0.0, -3.147], [-6.294, 4.451, -3.147], [-5.036, 3.561, -3.147], [-6.294, 0.89, -3.147], [-2.518, 0.0, -3.147], [-3.777, 4.451, -3.147], [-2.518, 3.561, -3.147], [-3.777, 0.89, -3.147], [-6.294, 1.78, -1.888], [0.0, 6.231, -1.888], [-6.294, 5.341, -1.888], [0.0, 2.67, -1.888], [-3.777, 1.78, -1.888], [-5.036, 6.231, -1.888], [-3.777, 5.341, -1.888], [-5.036, 2.67, -1.888], [-1.259, 1.78, -1.888], [-2.518, 6.231, -1.888], [-1.259, 5.341, -1.888], [-2.518, 2.67, -1.888], [-5.036, 3.561, -0.629], [-6.294, 0.89, -0.629], [-5.036, 0.0, -0.629], [-6.294, 4.451, -0.629], [-2.518, 3.561, -0.629], [-3.777, 0.89, -0.629], [-2.518, 0.0, -0.629], [-3.777, 4.451, -0.629], [0.0, 3.561, -0.629], [-1.259, 0.89, -0.629], [0.0, 0.0, -0.629], [-1.259, 4.451, -0.629], [-3.777, 5.341, 0.629], [-5.036, 2.67, 0.629], [-3.777, 1.78, 0.629], [-5.036, 6.231, 0.629], [-1.259, 5.341, 0.629], [-2.518, 2.67, 0.629], [-1.259, 1.78, 0.629], [-2.518, 6.231, 0.629], [-6.294, 5.341, 0.629], [-7.553, 2.67, 0.629], [-6.294, 1.78, 0.629], [-7.553, 6.231, 0.629], [-2.518, 0.0, 1.888], [-3.777, 4.451, 1.888], [-2.518, 3.561, 1.888], [-3.777, 0.89, 1.888], [0.0, 0.0, 1.888], [-1.259, 4.451, 1.888], [0.0, 3.561, 1.888], [-1.259, 0.89, 1.888], [-5.036, 0.0, 1.888], [-6.294, 4.451, 1.888], [-5.036, 3.561, 1.888], [-6.294, 0.89, 1.888], [-1.259, 1.78, 3.147], [-2.518, 6.231, 3.147], [-1.259, 5.341, 3.147], [-2.518, 2.67, 3.147], [-6.294, 1.78, 3.147], [-7.553, 6.231, 3.147], [-6.294, 5.341, 3.147], [-7.553, 2.67, 3.147], [-3.777, 1.78, 3.147], [-5.036, 6.231, 3.147], [-3.777, 5.341, 3.147], [-5.036, 2.67, 3.147], [-1.259, 0.89, 4.405], [-5.035, -0.001, 4.404], [-1.259, 4.45, 4.403], [-6.294, 0.89, 4.407], [-2.52, 0.002, 4.407], [-2.519, 3.56, 4.407], [0.001, 0.0, 4.408], [-5.036, 3.56, 4.404], [-3.778, 0.891, 4.407], [-6.295, 4.451, 4.406], [0.001, 3.561, 4.407], [-3.777, 4.45, 4.407], [-1.258, 5.34, 5.657], [-5.035, 6.232, 5.658], [-1.259, 1.779, 5.66], [-5.036, 2.671, 5.658], [-6.295, 1.781, 5.668], [-2.52, 2.668, 5.668], [-2.519, 6.23, 5.668], [-3.777, 1.781, 5.668], [0.001, 2.668, 5.667], [0.001, 6.229, 5.669], [-3.777, 5.342, 5.667], [-6.294, 5.342, 5.667], [-1.26, 4.448, 6.908], [-1.259, 0.887, 6.908], [-5.035, 0.002, 6.907], [-5.036, 3.563, 6.906], [-0.0, 3.561, 6.929], [-0.0, -0.001, 6.931], [-2.519, 3.56, 6.929], [-3.777, 4.451, 6.929], [-6.294, 0.889, 6.93], [-2.518, 0.0, 6.931], [-3.777, 0.89, 6.93], [-6.294, 4.451, 6.929], [-1.259, 1.765, 8.155], [-5.035, 2.685, 8.154], [-5.036, 6.245, 8.153], [-1.26, 5.326, 8.155], [0.001, 6.204, 8.196], [-2.52, 6.204, 8.196], [-2.52, 2.643, 8.193], [-3.774, 5.37, 8.194], [-6.298, 5.369, 8.192], [0.002, 2.642, 8.194], [-6.297, 1.808, 8.194], [-3.773, 1.808, 8.195], [-1.259, 0.826, 9.335], [-5.037, 0.059, 9.337], [-1.26, 4.388, 9.336], [-5.036, 3.626, 9.334], [-2.531, -0.001, 9.409], [-2.531, 3.56, 9.406], [-7.542, -0.002, 9.408], [-3.764, 4.453, 9.407], [-7.542, 3.559, 9.407], [-6.309, 4.452, 9.406], [-6.308, 0.889, 9.407], [-3.765, 0.889, 9.406], [-1.259, 1.438, 10.492], [-1.258, 5.0, 10.492], [-5.037, 6.567, 10.494], [-5.036, 3.012, 10.489], [-0.037, 6.72, 10.781], [-0.04, 3.155, 10.779], [-3.816, 4.858, 10.779], [-2.477, 6.718, 10.779], [-2.48, 3.157, 10.777], [-6.254, 4.859, 10.776], [-3.818, 1.292, 10.779], [-6.258, 1.293, 10.778], [-1.259, 0.4, 11.838], [-1.259, 3.96, 11.837], [-5.037, 0.489, 11.837], [-5.036, 4.052, 11.835], [-3.148, 5.79, 12.107], [-3.149, 2.228, 12.105], [-6.926, 2.221, 12.106], [-6.925, 5.783, 12.107], [-1.261, 2.105, 13.264], [-1.26, 5.665, 13.264], [-5.038, 2.346, 13.263], [-5.037, 5.906, 13.265], [-3.148, 2.226, 14.733], [-6.924, 2.224, 14.733], [-3.148, 5.786, 14.734], [-6.924, 5.785, 14.734], [-1.259, 3.945, 14.812], [-1.259, 0.385, 14.812], [-5.036, 4.065, 14.812], [-5.036, 0.505, 14.812], [-6.923, 4.004, 16.121], [-3.147, 4.007, 16.121], [-6.923, 0.443, 16.121], [-3.147, 0.446, 16.121], [-1.258, 4.006, 17.454], [-5.035, 4.004, 17.454], [-1.258, 0.446, 17.454], [-5.035, 0.444, 17.455], [-6.924, 5.785, 17.553], [-3.148, 5.786, 17.553], [-6.924, 2.224, 17.553], [-3.148, 2.226, 17.553], [-5.036, 2.224, 18.886], [-1.259, 2.227, 18.886], [-5.036, 5.784, 18.886], [-1.259, 5.787, 18.886]]}}], "notes_on_the_results": {"notes": ["the search could add or remove atoms at the chemical potentials given, as if from a reservoir, and the interface energy includes what that gained; had the two crystals been their only source, with pure elements left over, the same cells would give −1.01 J/m², or less if those elements reacted in turn"]}, "run_times": ["structure search with the learned potential PET-MAD, 5 runs (167 to 260 atoms): 1,121 to 1,933 s each on 16 vCPUs (AMD EPYC, Intel Xeon).", "r²SCAN relaxation in our DFT code (260 atoms): 756 s on 16 vCPUs (AMD EPYC).", "r²SCAN single point in our DFT code (260 atoms): 1,429 s on 16 vCPUs (Intel Xeon)."]}